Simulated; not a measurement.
{"formula": "MoBr3", "space_group": "P6_3/mcm", "property": "magnetic ground state among collinear orders", "method": {"name": "r²SCAN+U+rVV10 (U = 2.7 eV on Mo)", "program": "dft", "known_error": "On oxides and halides with a U in our tests, it told rightly whether a magnet has a net moment or is an antiferromagnet in 158 of 184, missed measured ordered moments by 0.3 μB on average, and gave an order to 10 of 11 that really have none. Its competing phases and elements may have used any of our builds. Put on one zero, their energies agreed within 0.13 meV per atom in nine of ten, but about one magnetic run in fifty ended in another state."}, "notes": ["The moments are spins alone, and a site's is that within a sphere whose radius is about 0.4 of its atom's shortest bond. That holds only a third to three quarters of a 4d or 5d ion's spin.", "A real form can lie above another if it is made at high pressure or temperature. DFT can also misrank two forms, as r²SCAN puts rutile above anatase, and hcp Co above bcc."], "caution": "Some of these results are doubtful; see the notes after them.", "values": {"magnetic_order": "antiferromagnetic", "kind_of_order_is_decided_in_this_method": true, "net_moment_μB_per_formula_unit": 0.0, "site_moments_μB": {"Mo": [2.25, -2.25]}, "list_of_orders": [{"order": "the ground state's order (spins opposed in all of the Mo–Mo pairs at 3.32 Å and none at 6.53 Å)", "energy_meV_per_magnetic_atom": -102}, {"order": "spins opposed in all of the Mo–Mo pairs at 3.32 Å and 1/3 at 6.53 Å", "energy_meV_per_magnetic_atom": -101}, {"order": "spins opposed in all of the Mo–Mo pairs at 3.32 Å and 2/3 at 6.53 Å", "energy_meV_per_magnetic_atom": -101}, {"order": "spins opposed in half of the Mo–Mo pairs at 3.32 Å and none at 6.53 Å", "energy_meV_per_magnetic_atom": -52}, {"order": "parallel spins", "energy_meV_per_magnetic_atom": 0}]}, "structure": {"cell": {"a": 6.557, "c": 6.422}, "sites": [["Mo", "2b", 0, 0, 0], ["Br", "6g", 0.3158, 0, 0.25]], "relaxed_in": "r²SCAN+U+rVV10 (U = 2.7 eV on Mo)", "starting_structure": "a calculated one from the Materials Project"}, "measured": ["Measurements find no magnetic order, at 5 K, by inelastic neutron scattering, on a powder, for the crystal whose published structure has space group Pmmn (with a spin-singlet ground state; Teeter et al., arXiv:2510.12613, 2025)."], "ground_state": {"method": "r²SCAN+U+rVV10", "program": "dft", "energy_above_hull_meV_per_atom": 31}, "notes_on_the_results": {"notes": ["By their coarse meshes of k-points, the list's energies can be several meV off.", "The crystal's relaxation moved far from the starting structure.", "The crystal lies 31 meV per atom above another structure of this formula, one built by analogy with a form of CrBr₃, in space group R-3.", "Spins are opposed in all of the Mo–Mo pairs at 3.21 Å. The spins form alternating (001) layers, 3.2 Å apart.", "This is the lowest state found from 13 collinear starts. The list's distances and energies, per Mo, are from rougher runs with fewer k-points, on the structure relaxed from parallel spins. With the two compared states relaxed and with the full k-points, this state lies 128 meV per Mo below parallel spins. The list leaves out further states, from −52 up.", "A U works against bonds between atoms of Mo or W, and favours moments in their place. In our tests the U stretched the Mo–Mo pairs of four halides 0.6 to 0.7 Å beyond their measured lengths, which r²SCAN alone missed by 0.2 to 0.3. It stretched two other crystals' by 0.2, and left several as they were. In this crystal, atoms of Mo or W have moments, and their polyhedra share edges or faces. Not all such neighbours really bond. But if these do, their moments, their couplings and the gap may be false, and a form with shorter bonds may be more stable.", "The gap in r²SCAN+U+rVV10 may be too narrow, but a U on Mo or W can also open a gap in a crystal that is really a metal."]}}